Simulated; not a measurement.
{"material": "amorphous Sn₇₁Al₁₉Ga₁₀ oxide", "family": "amorphous oxide semiconductors", "design": {"base": "Sn", "second": "Al", "second_percent": 19, "third": "Ga", "third_percent": 10, "fourth": null, "fourth_percent": 0}, "nominal_atomic_percent": {"Al": 6.65, "Ga": 3.5, "O": 64.97, "Sn": 24.87}, "method": "One cell of this glass, which learned potentials quenched from the melt and DFT then relaxed. One cell's values scatter about the glass's. Springs kept the hot anions from pairing. So fast a quench leaves more disorder than a real glass has, and the composition may really crystallise or unmix. VASP then calculated the cells in r²SCAN+rVV10 at one k-point, without spin. A cell counts as relaxed if no force is over 0.15 eV/Å. A learned potential proposes how the ions follow a strain or a field, and directions in which it slides are pinned. That can leave one cell's modulus a fifth too high. The moduli are Voigt's averages, an upper bound. Neighbours are counted within 1.32 times the cation's usual distance to its three nearest anions, and their means are over the cations. The mean bond length averages each kind of bond's median. The formation energy is from the elements' crystals and molecules, whose runs had their own cutoff and k-meshes, with no correction. The electrons' responses are plain r²SCAN's. The spectrum is of independent electrons on a finer mesh, with the empty bands raised by HSE06's shift. Tauc's line is fitted where α is 30,000 to 200,000 per cm, and no gap is given where it ends well below the cells' lowest transitions. The index is at 633 nm, from ε∞ in a finite field, with that spectrum's dispersion.", "check_against_measurements": {"summary": "Against measurements on dense films and bulk glasses of oxides and oxynitrides, this method's mean error, and its root-mean-square error in a change, were: density 1% low and 5% (45 cases); Young's modulus 18% low and 21% (29 cases); index 1% high and 3% (34 cases); dielectric constant κ 3% low and 37% (76 cases); Tauc gap 13% low and 23% (31 cases, and 1 with no value). Over amorphous materials of all sorts, they were 1% high and 2% for 50 bond lengths, and 1% high and 13% for 53 coordination numbers. No formation energy or thermal conductivity was compared.", "properties": {"density": {"bar": "met", "least_change_taken_as_resolved": "12%"}, "Young's modulus": {"bar": "missed, with an error in a change of 21% (23% among films), against a bar of 11% and 64% for predicting no change", "least_change_taken_as_resolved": "26%"}, "refractive index": {"bar": "missed, with an error in a change of 4.1% among films, against a bar of 3.5% and 19% for predicting no change", "least_change_taken_as_resolved": "7%"}, "dielectric constant κ": {"bar": "missed, with an error in a change of 37% (45% among films), against a bar of 15% and 90% for predicting no change", "least_change_taken_as_resolved": "57%"}, "mean bond length": {"bar": "missed, with an error in a change of 2.7% among films, against a bar of 2% and 22% for predicting no change", "least_change_taken_as_resolved": "4%"}, "mean coordination number": {"bar": "missed, with an error in a change of 13% (15% among films), against a bar of 10% and 69% for predicting no change", "least_change_taken_as_resolved": "17%"}}}, "atoms_in_the_cell": {"Al": 7, "Ga": 3, "O": 65, "Sn": 25}, "density_g_per_cm3": 5.894, "youngs_modulus_gpa": 145.391, "mean_coordination": 5.657, "mean_bond_length_angstrom": 2.019, "formation_energy_ev_per_atom": -2.029, "bulk_modulus_gpa": 134.658, "shear_modulus_gpa": 55.07, "failures": [], "structure_from_the_learned_potential": {"cubic_cell_side_angstrom": 10.77, "positions_angstrom": {"Al": [[3.049, 9.873, 2.179], [5.822, 6.092, 6.739], [8.918, 0.154, 6.202], [5.697, 0.674, 6.073], [3.548, 5.578, 3.478], [0.424, 8.308, 1.09], [6.82, 5.591, 3.76]], "Ga": [[6.725, 8.508, 5.67], [5.847, 5.61, 10.033], [9.877, 0.826, 3.652]], "O": [[7.82, 5.685, 9.917], [1.87, 4.239, 9.433], [5.558, 9.918, 5.24], [4.285, 1.19, 6.985], [10.07, 0.888, 1.725], [9.971, 5.84, 2.843], [6.816, 9.282, 1.428], [8.894, 3.452, 1.919], [8.838, 10.078, 3.17], [6.024, 4.048, 0.49], [5.179, 6.415, 8.383], [8.531, 1.456, 4.957], [2.149, 3.334, 6.854], [2.829, 6.858, 4.567], [4.428, 4.787, 6.563], [10.498, 3.294, 7.846], [7.26, 7.522, 4.002], [8.509, 2.559, 10.013], [5.185, 6.033, 3.203], [10.105, 4.462, 10.521], [2.424, 9.729, 3.94], [2.241, 5.91, 2.305], [2.078, 9.58, 9.334], [5.771, 2.294, 5.34], [2.924, 9.573, 6.473], [0.985, 4.838, 4.588], [3.128, 3.666, 1.089], [10.42, 9.553, 0.033], [7.016, 3.799, 3.572], [9.662, 5.697, 7.557], [3.492, 3.857, 3.881], [2.176, 8.629, 1.154], [2.888, 1.578, 4.691], [4.58, 4.274, 9.303], [7.732, 10.412, 10.069], [7.164, 0.429, 6.985], [0.268, 6.647, 0.464], [10.188, 7.225, 5.148], [5.142, 7.084, 0.305], [2.405, 0.745, 1.951], [0.334, 8.367, 2.937], [4.717, 9.372, 8.998], [1.725, 6.073, 7.177], [2.77, 6.537, 9.966], [6.861, 5.198, 5.547], [5.811, 1.414, 9.651], [8.507, 9.208, 5.728], [10.573, 10.71, 5.242], [9.455, 0.448, 7.912], [0.427, 2.193, 3.824], [5.078, 1.775, 1.476], [7.357, 6.04, 1.993], [4.193, 9.961, 0.726], [4.434, 8.702, 2.935], [9.43, 4.065, 5.29], [1.459, 0.651, 7.533], [7.65, 3.149, 7.618], [7.461, 1.017, 1.485], [3.129, 1.632, 9.44], [0.376, 1.43, 9.939], [7.323, 7.331, 7.041], [10.552, 8.604, 7.983], [5.161, 7.43, 5.77], [0.755, 3.593, 1.726], [9.12, 8.014, 1.506]], "Sn": [[7.679, 1.218, 8.759], [6.868, 2.876, 1.831], [0.988, 6.707, 3.798], [3.848, 8.625, 4.902], [10.24, 3.931, 3.455], [1.748, 0.134, 5.473], [7.581, 3.246, 5.542], [3.417, 10.666, 8.264], [3.272, 5.435, 8.244], [0.187, 10.256, 8.977], [5.921, 0.068, 0.434], [2.382, 2.483, 2.741], [9.08, 5.984, 0.893], [0.441, 4.691, 6.548], [3.533, 8.368, 10.342], [1.463, 2.463, 8.583], [5.92, 7.63, 2.067], [10.118, 2.504, 0.551], [4.427, 2.778, 10.57], [3.864, 3.019, 5.774], [1.724, 5.167, 0.462], [8.735, 10.121, 1.098], [8.917, 4.263, 8.831], [9.288, 7.591, 6.978], [9.157, 8.206, 3.657]]}}, "structure_relaxed_by_dft": {"cubic_cell_side_angstrom": 10.747, "positions_angstrom": {"Al": [[3.028, 9.85, 2.164], [5.808, 6.089, 6.73], [8.905, 0.153, 6.194], [5.688, 0.68, 6.047], [3.534, 5.57, 3.475], [0.423, 8.292, 1.08], [6.806, 5.586, 3.76]], "Ga": [[6.708, 8.5, 5.672], [5.837, 5.605, 10.008], [9.852, 0.82, 3.645]], "O": [[7.809, 5.686, 9.891], [1.868, 4.222, 9.409], [5.538, 9.907, 5.213], [4.284, 1.196, 6.97], [10.042, 0.878, 1.722], [9.94, 5.828, 2.841], [6.793, 9.262, 1.433], [8.877, 3.437, 1.924], [8.8, 10.053, 3.166], [6.027, 4.036, 0.47], [5.157, 6.421, 8.367], [8.517, 1.459, 4.956], [2.135, 3.313, 6.821], [2.82, 6.852, 4.561], [4.417, 4.784, 6.538], [10.471, 3.279, 7.829], [7.243, 7.507, 3.996], [8.49, 2.547, 9.997], [5.171, 6.019, 3.205], [10.087, 4.449, 10.501], [2.403, 9.711, 3.923], [2.233, 5.904, 2.299], [2.082, 9.554, 9.307], [5.763, 2.297, 5.325], [2.92, 9.554, 6.46], [0.994, 4.826, 4.573], [3.13, 3.666, 1.08], [10.397, 9.537, 0.037], [7.001, 3.798, 3.572], [9.64, 5.681, 7.538], [3.49, 3.848, 3.866], [2.172, 8.596, 1.146], [2.905, 1.562, 4.671], [4.582, 4.249, 9.252], [7.714, 10.381, 10.047], [7.148, 0.422, 6.966], [0.264, 6.631, 0.458], [10.177, 7.214, 5.147], [5.13, 7.071, 0.307], [2.383, 0.742, 1.915], [0.328, 8.356, 2.925], [4.725, 9.347, 8.972], [1.714, 6.056, 7.16], [2.766, 6.513, 9.945], [6.858, 5.197, 5.547], [5.791, 1.406, 9.631], [8.495, 9.188, 5.72], [10.548, 10.668, 5.233], [9.436, 0.446, 7.901], [0.446, 2.177, 3.826], [5.057, 1.779, 1.491], [7.336, 6.018, 1.985], [4.178, 9.939, 0.717], [4.418, 8.686, 2.926], [9.416, 4.058, 5.277], [1.449, 0.648, 7.508], [7.625, 3.144, 7.607], [7.443, 1.02, 1.485], [3.122, 1.624, 9.416], [0.378, 1.422, 9.92], [7.302, 7.322, 7.058], [10.511, 8.571, 8.003], [5.147, 7.416, 5.754], [0.76, 3.586, 1.724], [9.088, 7.994, 1.497]], "Sn": [[7.656, 1.21, 8.744], [6.851, 2.876, 1.832], [0.983, 6.697, 3.789], [3.838, 8.614, 4.886], [10.228, 3.917, 3.45], [1.743, 0.141, 5.456], [7.569, 3.247, 5.538], [3.422, 10.644, 8.244], [3.264, 5.421, 8.224], [0.193, 10.235, 8.964], [5.904, 0.071, 0.443], [2.393, 2.473, 2.724], [9.06, 5.974, 0.894], [0.436, 4.673, 6.527], [3.53, 8.348, 10.311], [1.457, 2.451, 8.558], [5.906, 7.611, 2.069], [10.101, 2.491, 0.553], [4.418, 2.773, 10.54], [3.857, 3.016, 5.756], [1.719, 5.156, 0.456], [8.705, 10.092, 1.096], [8.898, 4.253, 8.815], [9.265, 7.571, 6.971], [9.135, 8.187, 3.652]]}}, "run_times": ["melt and quench on the learned potential PET-MAD-S 1.6 (with VASP's single points, to correct its pressure), 6 runs (97 to 100 atoms): 2,384 to 4,068 s each on 16 vCPUs (AMD EPYC, Intel Xeon).", "r²SCAN+rVV10 relaxation in VASP, 6 runs (97 to 100 atoms): 551 to 974 s each on 16 vCPUs (AMD EPYC, Intel Xeon).", "r²SCAN response to a field in VASP, 4 runs (97 to 100 atoms): 2,034 to 3,519 s each on 16 vCPUs (AMD EPYC).", "r²SCAN+rVV10 force constants in VASP, 4 runs (97 to 100 atoms): 1,042 to 1,638 s each on 16 vCPUs (AMD EPYC).", "r²SCAN+rVV10 elastic constants in VASP, 6 runs (97 to 100 atoms): 1,890 to 2,907 s each on 16 vCPUs (AMD EPYC, Intel Xeon).", "HSE06 levels in VASP, 4 runs (97 to 100 atoms): 204 to 426 s each on 16 vCPUs (AMD EPYC, Intel Xeon).", "r²SCAN optical spectrum in VASP, 4 runs (97 to 100 atoms): 1,470 to 2,334 s each on 16 vCPUs (AMD EPYC, Intel Xeon)."]}